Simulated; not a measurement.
{"formula": "Ba3ZrNb5O12", "space_group": "P4/nmm", "property": "plasma frequency and Fermi velocity", "method": {"name": "r²SCAN", "program": "The DFT code and BoltzTraP2 26.3.1", "known_error": "In our tests on 28 metals, its plasma frequencies missed the measured ones by 13% in the median and were mostly too high, most of all in the magnets Fe and FeSn, at 1.7 and 2.6 times the measured."}, "notes": ["BoltzTraP2 interpolated the bands from 1734 irreducible k-points. The sums over the Fermi surface are at 300 K, without spin–orbit coupling. The plasma frequency is Drude's, unscreened. All electrons are taken to have one mean free path λ, which isn't calculated. Correlations that make electrons heavier are left out."], "values": {"plasma_frequency_eV": 2.58, "rms_fermi_velocity_1e5_m_per_s": 5.28, "resistivity_times_mean_free_path_1e-16_ohm_m2": 39.8, "lowest_plasma_frequency_eV": 0.59, "highest_plasma_frequency_eV": 3.14, "resistivity_times_mean_free_path_along_best_axis_1e-16_ohm_m2": 27.0, "resistivity_times_mean_free_path_along_worst_axis_1e-16_ohm_m2": 677}, "structure": {"origin_choice": 2, "cell": {"a": 5.917, "c": 16.455}, "sites": [["Ba", "2a", 0.75, 0.25, 0], ["Ba", "4f", 0.75, 0.25, 0.2542], ["Zr", "2c", 0.25, 0.25, 0.1265], ["Nb", "2c", 0.25, 0.25, 0.3792], ["Nb", "2c", 0.25, 0.25, 0.6211], ["Nb", "2c", 0.25, 0.25, 0.873], ["Nb", "4e", 0, 0, 0.5], ["O", "2b", 0.75, 0.25, 0.5], ["O", "2c", 0.25, 0.25, 0.2494], ["O", "2c", 0.25, 0.25, 0.7542], ["O", "2c", 0.25, 0.25, 0.9966], ["O", "8j", 0, 0, 0.6286], ["O", "8j", 0.0057, 0.0057, 0.876]], "relaxed_in": "r²SCAN", "starting_structure": "a calculated one from the Materials Project"}, "ground_state": {"method": "r²SCAN", "program": "dft", "energy_above_hull_meV_per_atom": 4, "magnetic_order": "none"}, "notes_on_the_results": {"notes": ["The plasma frequency is 3.14 eV in the ab plane and 0.59 along c, with a root mean square of 2.58. On their own k-mesh, these sums have 0.13 states per eV and atom at the Fermi level.", "The resistivity times λ is 27.0 × 10⁻¹⁶ Ω m² in the ab plane and 677 along c, with a harmonic mean of 39.8."]}, "run_times": {"this_property": ["r²SCAN single point with band energies, 12 runs (42 atoms, 100 k-points): from 26 s (bands at 24 k-points) to 2.8 min (bands at 867 k-points) on 16 vCPUs, summing to 20 min.", "BoltzTraP2, band interpolation and Boltzmann transport, 6 runs (42 atoms): from 3 s (8 bands, 24 irreducible k-points) to 29 s (9 bands, 1,734 irreducible k-points) on 4 vCPUs (AMD EPYC), summing to 48 s.", "Together these used 5.4 vCPU-hours."]}}